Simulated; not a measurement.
{"formula": "NaFeCmWO6", "space_group": "P2_1", "property": "relaxed structure and formation energy", "method": {"name": "r²SCAN+U (U = 2.5 eV on Fe and 3 eV on W)", "program": "dft", "known_error": "On oxides and halides with a U in our tests, it missed measured formation enthalpies by 0.03 eV per atom and volumes by 1% on average."}, "notes": ["DFT took every step of the relaxation. No distortion of lower symmetry was looked for, except any that an order of spins or orbitals brings, so the crystal may be unstable against one.", "The values with spin–orbit coupling rest on a further run, with no atom moved and the spins started along c. All the others leave it out.", "The hull is built from a list of measured and predicted phases of these elements, in the same method. Most of those were relaxed by a learned potential and then loosely by DFT, which in a few left the potential's cell as it was.", "The energies of the metals with a U, and of O₂, F₂ and Cl₂, each have a shift that is fitted to measured formation enthalpies.", "The density takes Cm's mass number as 247.", "A label such as O1 counts that element's sites, in the structure's order.", "Our list of phases has no other structure of this formula, so none was compared.", "Nearly all the compounds of Cm from which the hull is built are copies of like elements' compounds, so a missing competing phase is likelier than usual.", "Curium has no stable isotope, so this crystal is radioactive.", "Its gap is called direct or indirect in the zone of the magnetic cell, which is twice as large as the crystal's primitive cell and folds its bands.", "The formation energy isn't corrected for spin–orbit coupling.", "In our tests on oxides, the gap in r²SCAN with a U missed measured ones by 0.5 eV on average, and was about as often too wide as too narrow.", "r²SCAN+U can choose the wrong magnetic order, or give one to a crystal that really has none."], "caution": "Some of these results are doubtful; see the notes after them.", "structure": {"cell": {"a": 5.455, "b": 5.533, "c": 7.96, "beta": 90.38}, "sites": [["Na", "2a", 0.2508, 0, 0.4991], ["Fe", "2a", 0.2508, 0.5377, 0.2559], ["Cm", "2a", 0.262, 0.0804, 0.0004], ["W", "2a", 0.2393, 0.5298, 0.7336], ["O", "2a", 0.0465, 0.2147, 0.2797], ["O", "2a", 0.0765, 0.2341, 0.7124], ["O", "2a", 0.1561, 0.5, 0.9889], ["O", "2a", 0.3293, 0.5633, 0.5157], ["O", "2a", 0.4441, 0.7974, 0.8102], ["O", "2a", 0.4702, 0.8245, 0.1954]], "relaxed_in": "r²SCAN+U (U = 2.5 eV on Fe and 3 eV on W)", "before_relaxation": {"source": "a guess, made by putting other elements into another crystal's structure, with its cell estimated from like compounds, by learned potentials and a fit to DFT's volumes", "space_group": "P2_1", "cell": {"a": 5.374, "b": 5.411, "c": 7.853, "beta": 90.39}, "sites": [["Na", "2a", 0.2448, 0, 0.498], ["Fe", "2a", 0.2514, 0.5252, 0.2587], ["Cm", "2a", 0.2597, 0.0696, 0.0013], ["W", "2a", 0.2432, 0.5196, 0.738], ["O", "2a", 0.0388, 0.2092, 0.2777], ["O", "2a", 0.0667, 0.227, 0.7172], ["O", "2a", 0.1608, 0.4948, 0.9882], ["O", "2a", 0.3313, 0.5459, 0.5174], ["O", "2a", 0.4506, 0.7916, 0.8095], ["O", "2a", 0.4762, 0.8152, 0.1924]]}}, "values": {"formation_energy_eV_per_atom": -2.507, "energy_above_hull_meV_per_atom": 0, "band_gap_eV": 1.99, "gap_is_direct": true, "least_direct_gap_eV": 1.99, "density_g_per_cm3": 8.37, "volume_Å3_per_atom": 12.01, "magnetic_order": "antiferromagnetic", "kind_of_order_is_decided_in_this_method": true, "net_moment_μB_per_formula_unit": 0.0, "band_gap_with_spin_orbit_eV": 1.91, "dimensions_of_bonding": 3, "is_polar": true, "nearest_neighbours_Å": {"W–O": 1.81, "Fe–O": 2.05, "Na–O": 2.32, "Cm–O": 2.33}, "neighbours": {"Na": "8 O (4 at 2.32 to 2.46 and 4 at 2.85 to 2.91 Å) [2 more O at 3.15 to 3.19 Å]", "Fe": "6 O at 2.05 to 2.20 Å [FeO₆ octahedron, angles 83 to 97°]", "Cm": "8 O at 2.33 to 2.64 Å [2 more O at 3.21 to 3.26 Å]", "W": "6 O at 1.81 to 2.09 Å [WO₆ octahedron, uneven bonds, angles 82 to 98°]", "O1 and O2": "1 W at 1.87 Å, 1 Fe at 2.11 to 2.12 Å, 2 Na (1 at 2.34 to 2.38 and 1 at 2.85 to 2.87 Å) and 1 Cm at 2.63 to 2.64 Å", "O3": "1 W at 2.09 Å, 1 Fe at 2.19 Å and 2 Cm at 2.33 and 2.39 Å", "O4": "1 W at 1.81 Å, 1 Fe at 2.11 Å and 2 Na at 2.32 and 2.46 Å", "O5 and O6": "1 W at 1.95 to 2.03 Å, 1 Fe at 2.05 to 2.20 Å, 2 Cm at 2.38 to 2.53 Å and 1 Na at 2.87 to 2.91 Å"}, "shortest_distances_of_other_pairs_Å": {"Na–W": 3.2, "Na–Fe": 3.21, "Fe–Cm": 3.25, "Cm–W": 3.27, "Cm–Cm": 3.79, "Fe–W": 3.8, "Na–Na": 3.88, "Na–Cm": 4.0}, "lowest_mixture_of_other_formulas": [{"formula": "Cm2WO6", "space_group": "C2/c", "share_of_atoms": 0.45, "formation_energy_eV_per_atom": -3.126, "structure_is_by_analogy": true}, {"formula": "Na2WO4", "space_group": "Fd-3m", "share_of_atoms": 0.35, "formation_energy_eV_per_atom": -2.284, "structure_is_from": "the Materials Project"}, {"formula": "Fe3O4", "space_group": "Imma", "share_of_atoms": 0.175, "formation_energy_eV_per_atom": -1.65, "structure_is_from": "the Materials Project"}, {"formula": "Fe", "share_of_atoms": 0.025}], "energy_above_that_mixture_meV_per_atom": -12}, "notes_on_the_results": {"notes": ["Through its 8 O, Na shares faces with 1 Fe and 1 W, edges with 2 Na, 2 Fe, 2 Cm and 2 W, and corners with 2 Na, 1 Fe, 4 Cm and 1 W. Through its 6 O, Fe shares faces with 1 Na and 1 Cm, edges with 2 Na and 2 Cm, and corners with 1 Na, 1 Cm and 6 W. Through its 8 O, Cm shares faces with 1 Fe and 1 W, edges with 2 Na, 2 Fe, 2 Cm and 2 W, and corners with 4 Na, 1 Fe, 2 Cm and 1 W. Through its 6 O, W shares faces with 1 Na and 1 Cm, edges with 2 Na and 2 Cm, and corners with 1 Na, 6 Fe and 1 Cm.", "The formation energy is relative to bcc Na, Fe's fitted energy, antiferromagnetic distorted double hcp Cm, W's fitted energy and O₂'s fitted energy.", "The relaxed crystal is itself among the listed phases, one built by analogy with a form of NaNdFeWO₆.", "The lowest calculated mixture of competing phases rests on the fitted energy of Fe, with which that metal's compounds are usually off by 0.1 eV for each of its atoms, and seldom by over 0.3. Alloys and other metal-rich compounds of Fe are left out in r²SCAN+U, and one of them might lower the mixture.", "Occupations of the d shells' natural orbitals, out of 1 for each spin, with U = 2.5 eV on Fe and 3 eV on W: Fe, majority 1.00 × 2, 0.99 × 3 and minority 0.96, 0.12, 0.08, 0.04 × 2; W, majority 0.40, 0.39, 0.36, 0.34, 0.32 and minority 0.40, 0.39, 0.35, 0.34, 0.33.", "The electrons with a U may settle in several states, and this is the lowest that a search found in this cell."]}, "run_times": {"relaxation_and_ground_state": ["r²SCAN+U single point, 25 runs (spin-polarised): from 76 s to 9.0 min (both of those: 40 atoms, 12 k-points, light settings) on 4 vCPUs (Intel Xeon), summing to 1.8 h.", "r²SCAN+U single point, 4 runs (spin-polarised): from 63 s (20 atoms, 150 k-points) to 7.9 min (20 atoms, 160 k-points) on 16 vCPUs, summing to 14 min.", "r²SCAN+U single point (40 atoms, 80 k-points, spin-polarised): 14 min on 32 vCPUs (Intel Xeon).", "r²SCAN+U search for the lowest filling of the orbitals, 2 runs (spin-polarised, light settings): 3.4 min (40 atoms, 9 k-points) and 4.0 min (20 atoms, 12 k-points) on 4 vCPUs (Intel Xeon).", "r²SCAN+U relaxation, 3 runs (spin-polarised): from 6.7 min (20 atoms, 36 k-points, 12 steps) to 37 min (40 atoms, 80 k-points, 6 steps) on 16 vCPUs (Intel Xeon), summing to 62 min.", "r²SCAN+U single point with band energies, 3 runs (40 atoms, spin-polarised): from 50 s (12 k-points, bands at 11 k-points) to 9.0 min (80 k-points, bands at 73 k-points) on 16 vCPUs, summing to 12 min.", "r²SCAN+U+SOC single point with band energies (40 atoms, 12 k-points, bands at 11 k-points): 8.1 min on 16 vCPUs (Intel Xeon).", "Together these used 40 vCPU-hours."]}}